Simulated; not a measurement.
{"formula": "BaGeB2S6", "space_group": "P1", "property": "Seebeck coefficient against doping and temperature", "of": {"carriers": "electrons"}, "method": {"name": "Boltzmann equation at a constant relaxation time, on HSE06's bands with spin–orbit coupling, as our own script fitted them to its levels and r²SCAN's", "program": "The DFT code and BoltzTraP2 26.3.1", "known_error": "In our only tests with gaps over 1 eV in r²SCAN, on three oxides and TiCoSb, whose gaps reach 2.2 eV, it fell short of all 14 measured coefficients, typically by a third."}, "notes": ["BoltzTraP2 interpolated the bands from 588 k-points that symmetry leaves distinct, and misses further points near the edges by about 1 meV.", "Each mass is that of one parabolic band with as many electrons and the same conductivity or Seebeck coefficient.", "The values without an axis are for grains of all orientations side by side. In so low a symmetry the axes are the conductivity's principal ones, which are found anew at each doping and temperature.", "While one sign of carrier conducts, the coefficient depends on how the relaxation time changes with energy, and not on its length. The second set of values has scattering in proportion to the density of states, which in doped crystals missed measurements by more, nearly always falling short, and sometimes had the wrong sign.", "The highest power factor is sought among the dopings of 10¹⁷ to 10²¹ per cm³ that give the coefficient the carriers' own sign, and leave the Fermi level within 0.5 eV of the gap.", "Doping only moves the Fermi level in the static crystal's bands, which is crude at 10²¹ per cm³. Phonon drag and polarons are left out, and whether the crystal can be so doped or so heated isn't calculated.", "The remaining notes are on the crystal's structure and ground state.", "The gap in r²SCAN is typically 20 to 30% too narrow, by our tests."], "values": {"net_doping_per_cm3": [1e+18, 1e+19, 1e+20, 1e+21], "seebeck_coefficient_microvolt_per_K": {"300 K": [-598, -400, -209, -70], "600 K": [-690, -492, -296, -120], "900 K": [-737, -538, -341, -151]}, "seebeck_coefficient_with_scattering_by_density_of_states_microvolt_per_K": {"300 K": [-544, -347, -156, -19], "600 K": [-629, -431, -235, -65], "900 K": [-684, -486, -289, -109]}, "seebeck_coefficient_by_axis_microvolt_per_K": {"best conducting": {"300 K": [-592, -395, -203, -57], "600 K": [-676, -478, -282, -102], "900 K": [-719, -520, -323, -131]}, "second": {"300 K": [-601, -404, -214, -91], "600 K": [-713, -515, -321, -150], "900 K": [-766, -568, -371, -182]}, "third": {"300 K": [-663, -465, -273, -116], "600 K": [-751, -553, -355, -161], "900 K": [-782, -583, -385, -186]}}, "conductivity_over_relaxation_time_1e18_per_ohm_m_s": {"300 K": [0.026, 0.26, 2.5, 17], "600 K": [0.019, 0.19, 1.9, 15], "900 K": [0.015, 0.15, 1.4, 12]}, "conductivity_over_relaxation_time_by_axis_1e18_per_ohm_m_s": {"best conducting": {"300 K": [0.06, 0.6, 5.7, 36], "600 K": [0.041, 0.41, 4.0, 29], "900 K": [0.029, 0.29, 2.8, 22]}, "second": {"300 K": [0.014, 0.14, 1.3, 11], "600 K": [0.011, 0.11, 1.1, 9.9], "900 K": [0.0097, 0.097, 0.96, 8.9]}, "third": {"300 K": [0.0041, 0.042, 0.44, 5.8], "600 K": [0.0053, 0.053, 0.53, 5.6], "900 K": [0.0052, 0.052, 0.52, 5.1]}}, "fermi_level_above_the_conduction_band_bottom_eV": {"300 K": [-0.12, -0.06, 0.01, 0.12], "600 K": [-0.3, -0.18, -0.06, 0.1], "900 K": [-0.51, -0.33, -0.15, 0.06]}, "conductivity_mass_in_electron_masses": {"300 K": [1.1, 1.1, 1.1, 1.6], "600 K": [1.5, 1.5, 1.5, 1.9], "900 K": [1.9, 1.9, 2.0, 2.3]}, "seebeck_mass_in_electron_masses": {"300 K": [2.2, 2.2, 2.2, 2.4], "600 K": [2.3, 2.3, 2.3, 2.3], "900 K": [2.2, 2.2, 2.2, 2.1]}, "highest_power_factor_over_relaxation_time_1e10_W_per_m_K2_s": {"300 K": 12, "600 K": 24, "900 K": 29}, "doping_at_that_power_factor_per_cm3": {"300 K": 2e+20, "600 K": 5e+20, "900 K": 7e+20}, "seebeck_coefficient_at_that_power_factor_microvolt_per_K": {"300 K": -152, "600 K": -169, "900 K": -185}, "gap_of_these_bands_eV": 3.56}, "structure": {"cell": {"a": 5.808, "b": 5.972, "c": 6.098, "alpha": 103.01, "beta": 98.23, "gamma": 100.74}, "sites": [["Ba", "1a", 0, 0, 0], ["Ge", "1a", 0.5357, 0.7843, 0.3986], ["B", "1a", 0.3787, 0.5214, 0.799], ["B", "1a", 0.8047, 0.3826, 0.5618], ["S", "1a", 0.108, 0.2837, 0.5994], ["S", "1a", 0.2628, 0.562, 0.0903], ["S", "1a", 0.4233, 0.8278, 0.7372], ["S", "1a", 0.6011, 0.1292, 0.3068], ["S", "1a", 0.6758, 0.4229, 0.8352], ["S", "1a", 0.8702, 0.6635, 0.451]], "relaxed_in": "r²SCAN", "starting_structure": "a guess, made by putting other elements into another crystal's structure, and relaxing or resizing it with learned potentials"}, "ground_state": {"method": "r²SCAN", "program": "dft", "energy_above_hull_meV_per_atom": 0, "magnetic_order": "none"}, "notes_on_the_results": {"notes": ["The bands are r²SCAN's, corrected by a fit to HSE06's own levels at 57 k-points. Near the edges the fit misses a point that is left out of it by about 3 meV, on average.", "The bands have a gap of 3.56 eV, against a gap of 2.89 eV in r²SCAN with spin–orbit coupling.", "Within 0.3 eV of their bottom, the conduction bands have minima at the zone-boundary point k = (0, 0.5, −0.5) (one valley) and at the zone-boundary point k = (0, 0.5, 0) (one valley, 0.18 eV higher). Here k is in the reciprocal axes of the conventional cell. Valleys with a barrier of under 15 meV between them count as one."]}, "run_times": {"this_property": ["r²SCAN+SOC single point with band energies, 7 runs (10 atoms, 48 k-points): from 13 s (bands at 19 k-points) to 43 s (bands at 156 k-points) on 16 vCPUs (AMD EPYC), summing to 3.4 min.", "Gaussian-process model of a hybrid's correction to the bands, 3 runs: 6 to 9 s each on 4 vCPUs (Intel Xeon), summing to 21 s.", "HSE06+SOC single point with band energies, 2 runs (10 atoms, 36 k-points, light settings): 2.3 min (bands at 21 k-points) and 2.4 min (bands at 17 k-points) on 16 vCPUs (AMD EPYC).", "BoltzTraP2, band interpolation and Boltzmann transport (10 atoms, 16 bands, 588 irreducible k-points): 13 s on 4 vCPUs (Intel Xeon).", "BoltzTraP2, band interpolation and search for valleys (10 atoms, 16 bands, 588 irreducible k-points): 7 s on 4 vCPUs (Intel Xeon).", "Together these used 2.2 vCPU-hours."]}}